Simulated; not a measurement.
{"formula": "RhPtZnIn", "space_group": "Pmmm", "property": "optical response and colour of a metal", "method": {"name": "r²SCAN", "program": "dft", "known_error": "In our tests on 21 metals, its reflectance near 633 nm missed the measured one by 4 percentage points in the median, but by 19 to 28 in copper, TiN and AuAl₂, and in an earlier test by 38 in VN."}, "notes": ["The spectrum is that of independent particles, without local fields or spin–orbit coupling. The free electrons' damping isn't calculated, but taken as 0.1 eV. The transitions between bands are smeared by 0.1 eV, and their lifetimes, which would smooth peaks and dips, are left out.", "A reflectance is a flat surface's at normal incidence, and the colour is that of its mirror reflection in daylight. They and ε are means over polarisations. The film is free-standing and has that mean ε, and the sunlight is AM1.5G. The sphere is far smaller than the wavelength, and a value for a range is a mean over photon energy.", "The lowest plasmon is taken as the first energy at which ε₁ rises through zero with an ε₂ under 2, or under 5 if that zero is sharp. The strongest peak of energy loss can lie far higher. Over 8 eV ε₁ often grazes zero, so the plasmon can be many eV wide, and another zero could have counted. Its energy hasn't been tested against measurement."], "values": {"unscreened_plasma_energy_of_free_electrons_eV": 5.14, "least_unscreened_plasma_energy_over_polarisations_eV": 4.31, "polarisation_of_plasmon_and_onset": "along a", "lowest_plasmon_eV": 15.34, "interband_onset_eV": null, "reflectance_percent": {"450 nm": 47, "550 nm": 53, "633 nm": 57, "650 nm": 57}, "permittivity_at_633_nm": {"ε1": -3.7, "ε2": 17}, "interband_ε2": {"0.5 eV": 72, "0.75 eV": 50, "1 eV": 23, "1.25 eV": 19, "1.5 eV": 20, "2 eV": 16, "3 eV": 11, "5 eV": 7.0}, "plasmonic_quality_−ε1/ε2_at_633_nm": 0.22, "colour_CIELAB": {"L*": 78, "a*": 1, "b*": 6, "C*": 6}, "sunlight_absorbed_by_an_opaque_piece_percent": 40, "daylight_through_a_10_nm_film_percent": 30, "width_of_hyperbolic_range_eV": 0.0, "absorption_of_a_small_sphere_in_water_um2_per_um3": {"400 to 700 nm": 19, "700 to 1350 nm": 5.9}, "mean_interband_ε2_from_800_to_2500_nm": 34}, "structure": {"cell": {"a": 3.506, "b": 4.159, "c": 4.229}, "sites": [["Rh", "1a", 0, 0, 0], ["Pt", "1g", 0, 0.5, 0.5], ["Zn", "1d", 0.5, 0, 0.5], ["In", "1f", 0.5, 0.5, 0]], "relaxed_in": "r²SCAN", "starting_structure": "a calculated one from the Alexandria database"}, "ground_state": {"method": "r²SCAN", "program": "dft", "energy_above_hull_meV_per_atom": 39, "magnetic_order": "none"}, "notes_on_the_results": {"notes": ["The free electrons' plasma energy is 5.14 eV (6.4 along a, 4.3 along b and 4.4 along c). The plasmon is given for light polarised along a, where the crystal conducts best. That polarisation's ε₁ first rises through zero at 4.19 eV, but with an ε₂ of 6.2 that is too damped to count as a plasmon. The lowest zero that is sharp, or has little loss, is the plasmon at 15.34 eV.", "Up to 8 eV, the mean ε₂ of the transitions between bands has local peaks of 73 at 0.4 eV and 8.4 at 5.9 eV. For light polarised along a, the ε₂ of the transitions between bands is already over 1 at 0.3 eV, the lowest energy that is looked at, so no onset is given. A clear window, in which it stays under 1 just above the plasmon, is looked for only where the plasmon lies under 5 eV.", "At 633 nm, by axis, ε is −10 + 16i along a, −0.75 + 18i along b and −0.10 + 18i along c. Depending on the polarisation, it reflects 66% along a, 52% along b and 52% along c, a contrast of 14 points.", "The absorption of a small sphere of it in water has no strong, clear peak between 0.5 and 5 eV, but rises to 50 μm² per μm³ by 5 eV. The sphere's plasmon needs ε₁ near −3.5 and a small ε₂.", "From 5.43 eV to 6.83 eV, ε₁ is negative for one polarisation and positive for another, and that is the widest of several such stretches. But to count as hyperbolic it has to be larger in size than ε₂ in both, and no such range is 0.05 eV wide. Within that stretch it comes nearest at 6.40 eV, where ε is −0.06 + 5.8i along a, 0.39 + 7.5i along b and −0.45 + 8.3i along c."]}, "run_times": {"this_property": ["r²SCAN single point with independent-particle optics (4 atoms, 972 k-points, 62 bands, k·p interpolation between the k-points): 62 s on 4 vCPUs (AMD EPYC)."]}}